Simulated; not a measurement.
{"formula": "Mg2HfRh4Ga", "space_group": "P4/mmm", "property": "relaxed structure and formation energy", "method": {"name": "r²SCAN", "program": "dft", "known_error": "On alloys and other crystals with few anions or none in our tests, it missed measured formation enthalpies by 0.05 eV per atom and volumes by 1.5% on average. Its competing phases and elements may have used one too. Put on one zero, their energies agreed within 0.13 meV per atom in nine of ten, but about one magnetic run in fifty ended in another state."}, "notes": ["A learned potential took the relaxation's first steps, and DFT finished it. No distortion of lower symmetry was looked for, except any that an order of spins or orbitals brings, so the crystal may be unstable against one.", "The values with spin–orbit coupling rest on a further run, with no atom moved. All the others leave it out.", "The hull is built from a list of measured and predicted phases of these elements, in the same method. Most of those were relaxed by a learned potential and then loosely by DFT, which in a few left the potential's cell as it was.", "In our tests the cohesive energies of 22 transition metals missed by 0.4 eV per atom on average, and a compound carries its elements' errors in proportion.", "The states at the Fermi level are averaged over about 0.1 eV.", "A label such as Mg1 counts that element's sites, in the structure's order.", "Our list of phases has no other structure of this formula, so none was compared."], "structure": {"cell": {"a": 4.368, "c": 6.226}, "sites": [["Mg", "1a", 0, 0, 0], ["Mg", "1d", 0.5, 0.5, 0.5], ["Hf", "1b", 0, 0, 0.5], ["Rh", "4i", 0, 0.5, 0.2409], ["Ga", "1c", 0.5, 0.5, 0]], "relaxed_in": "r²SCAN", "before_relaxation": {"source": "a calculated one from the Open Quantum Materials Database", "space_group": "P4/mmm", "cell": {"a": 4.403, "c": 6.278}, "sites": [["Mg", "1a", 0, 0, 0], ["Mg", "1d", 0.5, 0.5, 0.5], ["Hf", "1b", 0, 0, 0.5], ["Rh", "4i", 0, 0.5, 0.2421], ["Ga", "1c", 0.5, 0.5, 0]]}}, "values": {"formation_energy_eV_per_atom": -0.836, "energy_above_hull_meV_per_atom": 0, "cohesive_energy_eV_per_atom": 5.13, "band_gap_eV": 0.0, "states_at_fermi_level_per_eV_per_atom": 0.21, "unenhanced_sommerfeld_coefficient_mJ_per_K2_per_mol_of_atoms": 0.49, "density_g_per_cm3": 9.91, "volume_Å3_per_atom": 14.85, "magnetic_order": "none", "formation_energy_with_spin_orbit_eV_per_atom": -0.835, "band_gap_with_spin_orbit_eV": 0.0, "states_at_fermi_level_with_spin_orbit_per_eV_per_atom": 0.21, "dimensions_of_bonding": 3, "is_polar": false, "nearest_neighbours_Å": {"Mg–Rh": 2.65, "Rh–Ga": 2.65, "Hf–Rh": 2.72}, "neighbours": {"Mg1": "8 Rh at 2.65 Å, 4 Ga at 3.09 Å and 2 Hf at 3.11 Å", "Mg2": "8 Rh at 2.72 Å, 4 Hf at 3.09 Å and 2 Ga at 3.11 Å", "Hf": "8 Rh at 2.72 Å and 6 Mg (4 at 3.09 and 2 at 3.11 Å)", "Rh": "4 Mg (2 at 2.65 and 2 at 2.72 Å), 2 Ga at 2.65 Å, 2 Hf at 2.72 Å and 5 Rh (1 at 3.00 and 4 at 3.09 Å)", "Ga": "8 Rh at 2.65 Å and 6 Mg (4 at 3.09 and 2 at 3.11 Å)"}, "lowest_mixture_of_other_formulas": [{"formula": "MgRh3Ga2", "space_group": "P-3m1", "share_of_atoms": 0.375, "formation_energy_eV_per_atom": -0.778, "structure_is_by_analogy": true}, {"formula": "Mg2HfRh3", "space_group": "P-3m1", "share_of_atoms": 0.375, "formation_energy_eV_per_atom": -0.805, "structure_is_by_analogy": true}, {"formula": "MgHfRh2", "space_group": "Fm-3m", "share_of_atoms": 0.25, "formation_energy_eV_per_atom": -0.906, "structure_is_from": "the Materials Project"}], "energy_above_that_mixture_meV_per_atom": -15}, "notes_on_the_results": {"notes": ["The formation energy is relative to hcp Mg, hcp Hf, fcc Rh and α-Ga.", "The relaxed crystal is itself among the listed phases, one from OQMD.", "No lower state came from starting with parallel spins."]}, "run_times": {"relaxation_and_ground_state": ["The learned potential PET-MAD, first guess at the structure, which DFT may not use (8 atoms): 9 s on 4 vCPUs (Intel Xeon).", "r²SCAN single point, 5 runs (8 atoms): from 7 s (256 k-points, light settings) to 17 s (720 k-points) on 4 vCPUs, summing to 58 s.", "r²SCAN relaxation (8 atoms, 288 k-points, 4 steps): 16 s on 4 vCPUs (AMD EPYC).", "r²SCAN relaxation (8 atoms, 720 k-points, 4 steps): 16 s on 16 vCPUs (AMD EPYC).", "r²SCAN single point with band energies (8 atoms, 392 k-points, bands at 186 k-points): 21 s on 4 vCPUs (AMD EPYC).", "r²SCAN single point with density of states (8 atoms, 245 k-points, 1,960-point k-mesh for the density of states): 16 s on 4 vCPUs (AMD EPYC).", "r²SCAN+SOC single point with density of states (8 atoms, 245 k-points, 1,960-point k-mesh for the density of states): 20 s on 16 vCPUs (AMD EPYC).", "Together these used 18 vCPU-minutes."]}}